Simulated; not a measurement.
{"formula": "ZnFe2F6", "space_group": "P2_1/c", "property": "altermagnetism and spin splitting", "method": {"name": "r²SCAN+U (U = 2.5 eV on Fe)", "program": "dft", "known_error": "Its classing of a given order agreed with a second analysis for all 137 antiferromagnets in our tests, so it is as sure as the calculated order and structure."}, "notes": ["The remaining notes are on the crystal's structure and ground state.", "In our tests on five chlorides and bromides, the gap in r²SCAN with a U was up to 1.5 eV too narrow. We have tested no fluoride, whose gap may be several eV too narrow.", "r²SCAN+U can choose the wrong magnetic order, or give one to a crystal that really has none."], "caution": "Some of these results are doubtful; see the notes after them.", "values": {"is_altermagnet": false, "largest_spin_moment_within_a_sphere_μB": 3.44, "best_other_order_less_best_altermagnet_meV_per_magnetic_atom": -0.2}, "structure": {"cell": {"a": 5.442, "b": 4.821, "c": 10.149, "beta": 121}, "sites": [["Zn", "2a", 0, 0, 0], ["Fe", "4e", 0.3155, 0.0013, 0.8132], ["F", "4e", 0.0044, 0.2256, 0.1687], ["F", "4e", 0.3223, 0.1981, 0.9967], ["F", "4e", 0.3331, 0.7282, 0.6705]], "relaxed_in": "r²SCAN+U (U = 2.5 eV on Fe)", "starting_structure": "a calculated one from the Alexandria database"}, "ground_state": {"method": "r²SCAN+U", "program": "dft", "energy_above_hull_meV_per_atom": 48, "magnetic_order": "antiferromagnetic"}, "notes_on_the_results": {"notes": ["In the calculated order, spins are opposed in all of the Fe–Fe pairs at 3.25 Å and in all at 3.76 Å. The real crystal's pattern can be another.", "It isn't an altermagnet, since an inversion takes one spin's atoms to the other's, which makes the two spins' bands the same at every k-point. Of the orders that were searched, the best altermagnet lies within 0.5 meV per Fe of it, which is too close to rank. That compares the best order of each sort on the structure and k-points of the search's rougher runs, and so leaves out what each gains by relaxing.", "The remaining notes are on the crystal's structure and ground state.", "Another structure of this formula, one from Alexandria in space group P4_2/mnm, lies 45 meV per atom below the crystal."]}}